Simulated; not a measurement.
{"formula": "ZnGa2S4", "space_group": "I-4", "property": "point defect", "of": {"defect": "Ga vacancy", "site": ["Ga", "2b", 0, 0, 0.5]}, "method": {"name": "HSE06 supercell at one k-point, with the atoms held where r²SCAN left them after a search in PBEsol, and corrected for its size", "program": "VASP 6.6.1, with our DFT code for the band gap and the permittivities, and pydefect 0.10.1 for the correction", "known_error": "This sort of defect wasn't checked systematically, but donors' levels deeper than 0.1 eV were 0.3 eV from measured ones on average, and anion vacancies' 0.5 eV; it binds localised holes less deeply than our study in r²SCAN, by up to 2 eV in the widest gaps."}, "notes": ["At a charge of −1 or above, the vacancy's holes can bond the anions around it in many ways. So further starting structures brought those anions together, or moved one towards the empty site. The most promising new structures, if any, were also relaxed in r²SCAN, and count where it finds them clearly lower. A still lower one isn't ruled out.", "Only the nearest neighbours are listed, so longer bonds may be left out.", "The remaining notes are on the crystal's structure and ground state.", "The gap in r²SCAN is typically 20 to 30% too narrow, by our tests."], "caution": "Some of these results are doubtful; see the notes after them.", "structure": {"cell": {"a": 5.311, "c": 10.399}, "sites": [["Zn", "2a", 0, 0, 0], ["Ga", "2b", 0, 0, 0.5], ["Ga", "2c", 0, 0.5, 0.25], ["S", "8g", 0.241, 0.2503, 0.6301]], "relaxed_in": "r²SCAN", "starting_structure": "a calculated one from the Materials Project"}, "values": {"host_band_gap_eV": 3.54, "stable_charges": [3, 2, 1, -1, -2, -3], "further_charges_may_be_stable": true, "transition_levels": [{"charges": "+3/+2", "above_valence_band_eV": 0.49, "below_conduction_band_eV": 3.05}, {"charges": "+2/+1", "above_valence_band_eV": 0.75, "below_conduction_band_eV": 2.79}, {"charges": "+1/-1", "above_valence_band_eV": 1.67, "below_conduction_band_eV": 1.87}, {"charges": "-1/-2", "above_valence_band_eV": null, "below_conduction_band_eV": null}, {"charges": "-2/-3", "above_valence_band_eV": null, "below_conduction_band_eV": null}]}, "ground_state": {"method": "r²SCAN", "program": "our DFT code", "energy_above_hull_meV_per_atom": 0, "magnetic_order": "none"}, "notes_on_the_results": {"notes": ["Charges from +3 to −3 were calculated, in a supercell of 56 atoms whose images lie 10.6 Å apart. There, at one mean-value k-point, away from Γ, VASP relaxed 42 defect structures with PBEsol, and then, with r²SCAN, the best at each charge that the defect held. A relaxation stops, often at its first step in the second functional, once it is predicted to gain under 4 meV more in the first or 8 meV in the second, and that gain is counted. One that runs out of steps may have up to 50 meV left. The size correction (after Kumagai and Oba) uses a static permittivity of 8.4 to 8.9 by axis. Of two sites it is on the one that is lowest at a charge of −3, by 0.10 eV in PBEsol. Its other charges were started only there, and on another site its levels may differ.", "VASP then ran HSE06 on eight of the defect's structures and on the perfect cell, with the atoms held. Those are the states that were stable in r²SCAN or might become so, and the hybrid hasn't tested any other charge. The valence-band top is the perfect cell's highest level, moved by r²SCAN's step from its k-point to the true top, and the gap of 3.5 eV is HSE06's by our DFT code.", "A hybrid can put a charge's structures and spins in another order than r²SCAN does, and tends to favour bonds between anions. So any other one that r²SCAN had relaxed was to be repeated too, if by r²SCAN's differences of energy it would come within 0.2 eV of being stable in HSE06, or within 0.8 eV where it has more such bonds than r²SCAN's choice. That added three runs, at a charge of +2 and −1. For the charge of −1, a state with one more such bond and no unpaired electron lies 0.15 eV below the first one that HSE06 ran, and takes its place. r²SCAN had put it 0.24 eV above its own choice.", "As the Fermi level rises through the gap, the defect's charge goes from +3 to +2, then +1, then −1, then −2, then −3. (+3/+2) lies 0.49 eV above the valence-band top and 3.05 eV below the conduction-band bottom. (+2/+1) lies 0.75 eV above the valence-band top and 2.79 eV below the conduction-band bottom. (+1/−1) lies 1.67 eV above the valence-band top and 1.87 eV below the conduction-band bottom. It takes more than one electron at once (negative U), and there the charge 0 lies 0.57 eV higher.", "At a charge of −3, its 4 nearest S (at first 2.29 Å away) move about 0.05 Å inwards. At a charge of −2, with one unpaired electron and 81% of the atoms' spin on two S, its 4 nearest S (at first 2.29 Å away) move by up to 0.3 Å inwards. At a charge of −1, one S atom nearby moves 1.2 Å towards the site, and then has 1 S at 2.14 Å, 1 Ga at 2.44 Å and 1 Zn at 2.51 Å, while one other S atom moves 0.6 Å. At a charge of +1, one S atom nearby moves 2.0 Å, into the empty site, and then has 2 S at 2.06 to 2.09 Å. At a charge of +2, with one unpaired electron and 86% of the atoms' spin on two S, one S atom nearby moves 2.2 Å, into the empty site, and then has 2 S at 2.04 to 2.10 Å. At a charge of +3, one S atom nearby moves 2.3 Å, into the empty site, and then has 2 S at 2.07 to 2.13 Å, and 5 atoms have between them formed 3 S–S bonds of 2.07 to 2.13 Å.", "The study in r²SCAN has these doubts, which the hybrid hasn't tested. With the Fermi level at the conduction-band bottom, Zn on Ga's site and a distant vacancy of Zn together cost 1.8 eV less, so there this vacancy may turn into such a pair.", "HSE06 often makes so wide a gap too narrow, by a few tenths of an eV or, in the widest, by over 2 eV, so levels may lie further from one edge or both than is given, and one just inside the true gap may be missed.", "Separate calculations, on this crystal or similar ones, suggest that, at a charge of −2 or −3, the vacancy may have a lower structure than this search found, in which an atom of another element has left its own site for the empty one. So the values that this is estimated to change most aren't given, and others may be off by some tenths of an eV. The other values and notes are for the structures that were found, which may persist behind a barrier that wasn't calculated."]}, "run_times": {"this_property": ["Our DFT code, r²SCAN single point (7 atoms, 75 k-points): 6 s on 4 vCPUs (AMD EPYC).", "Our DFT code, HSE06 single point with band energies (7 atoms, 75 k-points, bands at 3 k-points): 35 s on 16 vCPUs (AMD EPYC).", "Our DFT code, r²SCAN single point with band energies (7 atoms, 128 k-points, bands at 4 k-points): 7 s on 4 vCPUs (AMD EPYC).", "Our DFT code, r²SCAN DFPT Γ-point phonons, permittivity and Born charges with their ground state (7 atoms, 5×5×5 k-mesh, further k-points of its own for the field's response): 15 s on 16 vCPUs (AMD EPYC).", "pydefect, finite-size charge corrections, 65 runs: 2 to 7 s each on 4 vCPUs, summing to 2.6 min.", "Its runs, timed or not, include those on the perfect crystal, and the semilocal search for the defect's structures."]}}